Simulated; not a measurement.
{"formula": "K2Ca2NpO6", "space_group": "C2/m", "property": "relaxed structure and formation energy", "method": {"name": "r²SCAN+U (U = 1 eV on Np)", "program": "dft", "known_error": "On 18 oxides and halides of Np and Pu in our tests, each left out of the fit of its elements' energies, it missed measured formation enthalpies by 0.04 eV per atom on average, but, partly against estimated enthalpies, it put some halides 0.05 to 0.27 too low."}, "notes": ["A learned potential took the relaxation's first steps, and DFT finished it. No distortion of lower symmetry was looked for, except any that an order of spins or orbitals brings, so the crystal may be unstable against one.", "The values with spin–orbit coupling rest on a further run, with no atom moved and the spins started along c. All the others leave it out.", "The hull is built from a list of measured and predicted phases of these elements, in the same method. Most of those were relaxed by a learned potential and then loosely by DFT, which in a few left the potential's cell as it was.", "The energies of the metals with a U, and of O₂, F₂ and Cl₂, each have a shift that is fitted to measured formation enthalpies.", "A label such as O1 counts that element's sites, in the structure's order.", "The formation energy is relative to bcc K, fcc Ca, Np's fitted energy and O₂'s fitted energy.", "Our list of phases has no other structure of this formula, so none was compared.", "The moments on neptunium are the spins alone, without the orbital moment, which opposes the spin and is usually as large or larger. The real moments on neptunium, and their order, may be quite different, or they may vanish.", "Neptunium has no stable isotope, so this crystal is radioactive.", "The formation energy isn't corrected for spin–orbit coupling.", "In our tests on NpO₂ and PuO₂, the gap in r²SCAN+U was 0.9 to 1.4 eV too narrow (against the measured gaps in McCleskey et al., J. Appl. Phys. 113, 013515, 2013).", "With spin–orbit coupling a gap in r²SCAN+U is usually too narrow, so it needn't be nearer the real one than the gap without.", "r²SCAN+U can choose the wrong magnetic order, or give one to a crystal that really has none."], "caution": "Some of these results are doubtful; see the notes after them.", "values": {"formation_energy_eV_per_atom": -2.874, "energy_above_hull_meV_per_atom": 22, "band_gap_eV": 3.07, "gap_is_direct": true, "least_direct_gap_eV": 3.07, "density_g_per_cm3": 4.31, "volume_Å3_per_atom": 17.21, "magnetic_order": "ferromagnetic", "kind_of_order_is_decided_in_this_method": false, "net_moment_μB_per_formula_unit": 1.0, "band_gap_with_spin_orbit_eV": 2.75, "dimensions_of_bonding": 3, "is_polar": false, "nearest_neighbours_Å": {"Np–O": 2.07, "Ca–O": 2.33, "K–O": 2.76}, "neighbours": {"K": "6 O (2 at 2.76, 2 at 2.78 and 2 at 2.88 Å)", "Ca": "6 O (2 at 2.33, 2 at 2.36 and 2 at 2.40 Å) [CaO₆ octahedron, angles 73 to 103°]", "Np": "6 O (2 at 2.07 and 4 at 2.09 Å) [NpO₆ octahedron, angles 84 to 96°]", "O1": "1 Np at 2.07 Å, 2 Ca at 2.36 Å and 2 K at 2.76 Å", "O2": "1 Np at 2.09 Å, 2 Ca at 2.33 and 2.40 Å and 2 K at 2.78 and 2.88 Å"}, "shortest_distances_of_other_pairs_Å": {"Ca–Ca": 3.33, "K–K": 3.36, "Ca–Np": 3.41, "K–Ca": 3.67, "K–Np": 3.73}, "lowest_mixture_of_other_formulas": [{"formula": "K2NpO4", "space_group": "I4/mmm", "share_of_atoms": 0.636, "formation_energy_eV_per_atom": -2.67, "structure_is_from": "the Materials Project"}, {"formula": "CaO", "space_group": "Fm-3m", "share_of_atoms": 0.364, "formation_energy_eV_per_atom": -3.293, "structure_is_from": "the Materials Project"}], "energy_above_that_mixture_meV_per_atom": 22}, "structure": {"cell": {"a": 5.996, "b": 10.153, "c": 6.561, "beta": 108.52}, "sites": [["K", "4g", 0, 0.1748, 0], ["Ca", "4h", 0, 0.3362, 0.5], ["Np", "2c", 0, 0, 0.5], ["O", "4i", 0.2282, 0, 0.3212], ["O", "8j", 0.2063, 0.1525, 0.6774]], "relaxed_in": "r²SCAN+U (U = 1 eV on Np)", "before_relaxation": {"source": "a calculated one from the Alexandria database", "space_group": "C2/m", "cell": {"a": 6.05, "b": 10.234, "c": 6.64, "beta": 108.38}, "sites": [["K", "4g", 0, 0.1732, 0], ["Ca", "4h", 0, 0.336, 0.5], ["Np", "2c", 0, 0, 0.5], ["O", "4i", 0.2287, 0, 0.3224], ["O", "8j", 0.2051, 0.152, 0.6766]]}}, "notes_on_the_results": {"notes": ["The lowest orders that were compared lie within 1 meV per magnetic atom of each other, so in this method the crystal would order only below about 10 K, if at all, unless other pairs of spins couple more strongly.", "Through its 6 O, Ca shares edges with 3 Ca and 3 Np. Through its 6 O, Np shares edges with 6 Ca. That count leaves out K.", "The magnetic order is undecided, since the lowest states are too close to rank with confidence.", "Occupations of the f shells' natural orbitals, out of 1 for each spin, with U = 1 eV on Np: Np, majority 1.00, 0.38, 0.37, 0.36, 0.14, 0.13, 0.12 and minority 0.28, 0.26, 0.25, 0.13, 0.12 × 2, 0.00. These 5f orbitals are found without spin–orbit coupling, which would mix them, so the real states are combinations of them.", "The electrons with a U may settle in several states, and this is the lowest that a search found in this cell.", "The band gap is direct, at Γ. Both edges of the gap belong to the majority spin. The valence bands are as high at the zone-boundary point k = (0, 1, 0), to within 0.01 eV. Here k is in the reciprocal axes of the conventional cell."]}, "run_times": {"relaxation_and_ground_state": ["The learned potential PET-OMat, first guess at the structure, which DFT may not use (11 atoms): 9 s on 4 vCPUs (AMD EPYC).", "r²SCAN+U single point, 13 runs: from 13 s (11 atoms, 30 k-points, spin-polarised, light settings) to 51 s (22 atoms, 16 k-points, spin-polarised, light settings) on 4 vCPUs (Intel Xeon), summing to 6.3 min.", "r²SCAN+U single point, 6 runs (spin-polarised): from 9 s (22 atoms, 18 k-points, light settings) to 53 s (22 atoms, 120 k-points) on 16 vCPUs (Intel Xeon), summing to 2.5 min.", "r²SCAN+U search for the lowest filling of the orbitals, 2 runs (11 atoms, 18 k-points, spin-polarised, light settings): 9 to 99 s each on 4 vCPUs (Intel Xeon).", "r²SCAN+U relaxation (11 atoms, 48 k-points, spin-polarised, 6 steps): 41 s on 16 vCPUs (Intel Xeon).", "r²SCAN+U single point with band energies, 2 runs (11 atoms, 240 k-points, spin-polarised): 13 s (bands at 119 k-points) and 35 s (bands at 22 k-points) on 16 vCPUs.", "r²SCAN+U single point with band energies (11 atoms, 32 k-points, bands at 16 k-points, spin-polarised): 29 s on 4 vCPUs (Intel Xeon).", "r²SCAN+U+SOC single point with band energies, 2 runs (11 atoms, 32 k-points): 41 s (bands at 16 k-points) and 2.5 min (with a search for the band edges over many further k-points) on 16 vCPUs (Intel Xeon).", "Together these used 2.5 vCPU-hours."]}}